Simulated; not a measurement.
{"material": "amorphous SiO₂/largely crystalline HfO₂ with an oxide layer of 50% Ca and 50% Sn", "family": "dipole layers between amorphous silica and largely crystalline hafnia", "design": {"dopant": "Sn", "codopant": "Ca", "share": 50}, "added_cations_1e14_per_cm2": {"Ca": 3.63, "Sn": 3.63}, "method": "Learned potentials made this structure. NEP89 quenched the two films, and PET-MAD relaxed them, and then, with every mass set to 25 u, melted the middle of the stack at 5000 K, held it at 3200 K for 4.5 ps, cooled it to 1400 K in 9 ps and then to 100 K, and relaxed it. r²SCAN at 500 eV (PAW, Γ point, dipole correction) then relaxed it for up to 12 steps, towards 0.12 eV/Å. Atoms tagged 0 stayed where the potentials put them, and those tagged 2 moved as one body. The undoped stacks' and crystalline oxides' values were calculated beforehand in the DFT code, with the same PAW files. A threshold shift is the vacuum step of a blank, which is the same stack with a layer of HfO₂, less this stack's.", "check_against_measurements": "This method missed its check: for six elements, differences between mean shifts were 0.32 V off, where 0.25 was allowed and predicting no change gives 0.44. That supports a large change's direction, and not its size. The other quantities are unchecked. No measured shift was compared for Ca. No measured shift was compared for Sn.", "limits": "There is no silicon channel, gate metal or fixed charge, and the layer was put at the interface by hand. The potentials have no explicit long-range electrostatics. PET-MAD's energies favour large dipoles more than r²SCAN's do, so it probably exaggerates differences between layers. The slab's free faces can set its gap. The melt's height is fixed by an assumed volume for each oxide, which the added thickness mostly repeats.", "note": "This is one small glass. Its step scatters from glass to glass by 0.6 to 1.2 V, depending on the layer, so only the mean of many is a prediction. A state's shares are as the DFT code divides it among the atoms, and another division would give other shares.", "zero_of_the_shifts": "The blank only adds HfO₂ to HfO₂, which should shift nothing, yet its vacuum step lies 0.26 ± 0.05 V from that of the stack with no layer, for an unknown cause. So the zero of these shifts is unsure by about that much, and those from the blank were mostly more negative than the measured ones.", "threshold_shift_of_all_cells_V": {"mean": -0.522, "standard_error": 0.074, "cells": 123, "mean_from_the_stack_with_no_layer": -0.273}, "r2SCAN": {"vacuum_step_hafnia_less_silica_eV": -2.097, "slab_gap_eV": 2.169, "highest_filled_state_shares": {"O": 0.95, "Si": 0.04, "Hf": 0.0, "Sn": 0.0, "Ca": 0.02}, "lowest_empty_state_shares": {"O": 0.57, "Si": 0.01, "Hf": 0.12, "Sn": 0.28, "Ca": 0.02}, "threshold_shift_V": 1.301, "largest_force_left_eV_per_angstrom": 0.057, "dopants": {"Ca": {"effective_coordination_number": 4.5, "oxygen_bond_angstrom": 2.351, "share_of_its_oxygens_on_Si": 0.72, "share_of_its_oxygens_on_Hf": 0.39}, "Sn": {"effective_coordination_number": 4.85, "oxygen_bond_angstrom": 2.016, "share_of_its_oxygens_on_Si": 0.47, "share_of_its_oxygens_on_Hf": 0.53}}, "Si_O_Si_bridges": 39, "oxygens_on_one_Si": 18, "O_O_bonds": 0}, "structure_from_the_learned_potentials": {"cell_angstrom": [10.5, 10.5, 29.0], "elements": "O Si O O Si O O O Si O O O Si Si O O Si O O Si Si Si O O O O O O O Si Si O O Si O Si Si O Si O O O O O O O Si O O Si O Si O Si O Si O O O Si O O O Si O O Si Si O O O O O O Hf O O Hf O Hf O Hf O O Hf O O O O O O Hf O O Hf Hf O O Hf O Hf O O O O O O Hf Hf Hf O Hf O Hf Hf O Hf O O O O Hf O O O Hf Hf O O Hf O O O Hf O O Hf O O O Hf O O O O Sn Ca Sn O O O O Sn O O O Sn O Ca Ca O O Ca O", "tags": "11101001111001111000000001101101110011010000100011111010011010010000101122212222121121212211212111112211211111222112112211221221122212111222122111111111111111111111", "positions_angstrom": [[9.039, 6.832, 13.412], [10.132, 8.043, 13.787], [6.089, 6.299, 9.102], [5.727, 4.44, 7.366], [4.795, 8.462, 11.502], [9.86, 3.636, 5.966], [4.069, 10.345, 7.705], [1.031, 10.459, 15.294], [2.054, 1.572, 11.046], [6.641, 3.991, 9.921], [6.2, 7.852, 11.947], [3.89, 1.062, 5.362], [5.192, 7.603, 6.15], [6.6, 3.447, 11.465], [0.975, 4.876, 10.036], [3.282, 5.728, 9.169], [1.676, 6.124, 9.282], [2.062, 2.992, 5.715], [9.553, 6.292, 6.124], [6.739, 4.906, 8.524], [4.602, 10.347, 6.16], [10.162, 10.208, 6.592], [0.714, 2.523, 7.903], [4.682, 3.587, 5.278], [3.867, 2.398, 7.621], [6.034, 2.89, 15.077], [0.877, 7.938, 12.756], [0.279, 1.008, 5.795], [8.628, 1.742, 9.148], [7.438, 0.544, 9.375], [3.622, 2.554, 6.001], [1.653, 7.405, 10.314], [6.235, 1.861, 11.591], [0.483, 3.424, 15.214], [6.201, 0.14, 6.327], [4.479, 6.776, 8.994], [2.075, 7.291, 11.902], [0.564, 1.516, 10.335], [4.22, 1.172, 8.647], [3.216, 1.24, 9.918], [7.399, 4.626, 5.39], [4.439, 8.884, 5.452], [8.222, 4.952, 7.837], [5.248, 6.187, 5.356], [5.881, 1.113, 9.06], [1.017, 6.368, 7.832], [5.783, 4.693, 5.774], [9.318, 7.638, 8.46], [2.296, 5.699, 12.178], [1.376, 4.485, 11.581], [4.832, 10.088, 11.54], [5.302, 0.821, 12.45], [7.806, 6.19, 17.515], [8.778, 4.847, 6.291], [8.086, 3.485, 12.131], [7.301, 9.563, 6.83], [8.658, 9.953, 6.051], [2.236, 3.117, 11.51], [3.456, 8.019, 12.336], [10.303, 7.266, 7.216], [4.504, 5.127, 14.784], [10.142, 0.188, 8.146], [4.367, 7.405, 7.521], [5.735, 4.294, 14.18], [7.586, 9.566, 8.433], [0.325, 8.695, 6.562], [10.347, 1.604, 8.914], [0.586, 2.57, 6.287], [5.613, 4.185, 12.538], [6.732, 8.081, 6.428], [7.801, 10.327, 10.774], [4.449, 8.038, 9.978], [8.825, 9.513, 21.707], [5.326, 6.79, 21.906], [1.827, 8.264, 23.292], [7.201, 0.502, 20.124], [3.568, 1.868, 23.716], [0.073, 0.428, 22.186], [5.319, 4.26, 21.71], [0.073, 5.676, 22.193], [4.118, 1.647, 13.119], [5.328, 8.263, 23.297], [3.869, 3.221, 19.153], [7.09, 8.97, 18.616], [7.074, 0.426, 22.193], [4.678, 8.332, 18.708], [7.072, 1.866, 23.721], [7.041, 5.646, 20.102], [0.076, 9.559, 23.659], [1.824, 6.789, 21.904], [5.334, 0.819, 17.712], [8.88, 5.888, 19.288], [1.822, 1.54, 21.9], [6.284, 0.207, 13.648], [8.82, 3.012, 23.297], [3.105, 7.028, 18.621], [3.506, 5.61, 20.116], [0.304, 2.533, 16.577], [5.978, 0.887, 15.568], [3.224, 3.271, 16.482], [1.82, 3.012, 23.294], [7.079, 9.559, 23.67], [2.34, 10.494, 17.572], [9.433, 7.772, 19.368], [3.575, 7.12, 23.716], [1.689, 2.074, 18.992], [6.606, 3.126, 18.957], [5.503, 10.114, 19.336], [1.326, 8.844, 16.607], [3.41, 1.755, 17.65], [0.072, 1.865, 23.717], [3.574, 5.676, 22.191], [8.825, 6.79, 21.905], [1.764, 10.372, 19.486], [8.316, 2.458, 19.589], [8.823, 1.543, 21.904], [1.888, 4.018, 19.564], [3.887, 0.81, 15.597], [3.578, 9.562, 23.668], [0.077, 7.117, 23.72], [1.702, 8.412, 18.836], [8.886, 9.612, 19.33], [5.331, 9.51, 21.711], [5.324, 1.539, 21.907], [7.121, 5.168, 14.442], [8.827, 8.263, 23.294], [7.073, 5.675, 22.194], [9.081, 3.939, 18.568], [2.118, 5.266, 18.023], [3.573, 0.426, 22.19], [7.063, 4.308, 23.671], [1.83, 9.511, 21.707], [2.772, 7.326, 16.607], [5.32, 3.014, 23.296], [3.662, 0.302, 20.019], [10.14, 9.64, 17.545], [5.319, 4.554, 19.499], [8.814, 4.262, 21.713], [7.078, 7.116, 23.722], [1.82, 4.261, 21.71], [2.992, 5.182, 16.09], [0.066, 4.308, 23.667], [3.569, 4.311, 23.668], [10.426, 0.289, 20.136], [4.96, 5.847, 17.852], [6.256, 7.498, 17.462], [7.101, 8.189, 13.934], [8.871, 4.864, 13.34], [0.203, 7.861, 15.294], [1.158, 2.486, 14.101], [9.169, 9.32, 13.566], [1.892, 0.519, 12.266], [2.464, 1.022, 14.139], [8.05, 0.985, 15.604], [6.17, 8.684, 15.91], [1.255, 4.838, 15.299], [9.817, 0.825, 16.475], [8.774, 1.149, 18.244], [8.55, 0.761, 12.642], [7.941, 8.047, 10.065], [0.055, 4.42, 12.452], [0.227, 5.308, 20.086], [7.796, 4.061, 16.564], [9.4, 3.794, 14.924]]}, "structure_after_r2SCAN": {"cell_angstrom": [10.5, 10.5, 29.0], "elements": "O Si O O Si O O O Si O O O Si Si O O Si O O Si Si Si O O O O O O O Si Si O O Si O Si Si O Si O O O O O O O Si O O Si O Si O Si O Si O O O Si O O O Si O O Si Si O O O O O O Hf O O Hf O Hf O Hf O O Hf O O O O O O Hf O O Hf Hf O O Hf O Hf O O O O O O Hf Hf Hf O Hf O Hf Hf O Hf O O O O Hf O O O Hf Hf O O Hf O O O Hf O O Hf O O O Hf O O O O Sn Ca Sn O O O O Sn O O O Sn O Ca Ca O O Ca O", "tags": "11101001111001111000000001101101110011010000100011111010011010010000101122212222121121212211212111112211211111222112112211221221122212111222122111111111111111111111", "positions_angstrom": [[9.182, 6.932, 13.468], [10.275, 8.158, 13.764], [6.084, 6.291, 9.109], [5.727, 4.44, 7.366], [4.866, 8.505, 11.47], [9.86, 3.636, 5.966], [4.069, 10.345, 7.705], [1.266, 10.678, 15.124], [2.072, 1.623, 11.001], [6.688, 3.987, 9.886], [6.269, 7.89, 11.922], [3.89, 1.062, 5.362], [5.192, 7.603, 6.15], [6.724, 3.496, 11.428], [0.959, 4.961, 10.039], [3.289, 5.725, 9.167], [1.695, 6.169, 9.267], [2.062, 2.992, 5.715], [9.553, 6.292, 6.124], [6.739, 4.906, 8.524], [4.602, 10.347, 6.16], [10.162, 10.208, 6.592], [0.714, 2.523, 7.903], [4.682, 3.587, 5.278], [3.867, 2.398, 7.621], [6.218, 3.015, 15.014], [0.978, 8.002, 12.706], [0.279, 1.008, 5.795], [8.632, 1.743, 9.152], [7.441, 0.543, 9.378], [3.622, 2.554, 6.001], [1.73, 7.47, 10.275], [6.443, 1.897, 11.546], [0.689, 3.65, 15.118], [6.201, 0.14, 6.327], [4.479, 6.776, 8.994], [2.168, 7.353, 11.854], [0.559, 1.53, 10.341], [4.22, 1.172, 8.647], [3.211, 1.23, 9.896], [7.399, 4.626, 5.39], [4.439, 8.884, 5.452], [8.222, 4.952, 7.837], [5.248, 6.187, 5.356], [5.879, 1.111, 9.071], [1.017, 6.368, 7.832], [5.783, 4.693, 5.774], [9.318, 7.638, 8.46], [2.395, 5.758, 12.124], [1.453, 4.55, 11.542], [4.924, 10.13, 11.471], [5.443, 0.871, 12.345], [8.173, 6.573, 17.3], [8.778, 4.847, 6.291], [8.219, 3.621, 12.052], [7.301, 9.563, 6.83], [8.658, 9.953, 6.051], [2.29, 3.18, 11.395], [3.54, 8.081, 12.331], [10.303, 7.266, 7.216], [4.687, 5.306, 14.652], [10.142, 0.188, 8.146], [4.367, 7.405, 7.521], [5.89, 4.38, 14.12], [7.586, 9.566, 8.433], [0.325, 8.695, 6.562], [10.347, 1.604, 8.914], [0.586, 2.57, 6.287], [5.738, 4.233, 12.488], [6.732, 8.081, 6.428], [7.829, 10.311, 10.763], [4.487, 8.046, 9.97], [9.213, 9.91, 21.509], [5.714, 7.187, 21.708], [2.214, 8.661, 23.094], [7.563, 0.886, 19.937], [3.955, 2.265, 23.518], [0.46, 0.825, 21.988], [5.707, 4.658, 21.512], [0.46, 6.074, 21.995], [4.27, 1.777, 12.918], [5.716, 8.66, 23.099], [4.26, 3.608, 18.896], [7.442, 9.298, 18.531], [7.461, 0.823, 21.995], [5.025, 8.714, 18.533], [7.459, 2.263, 23.523], [7.431, 6.04, 19.898], [0.464, 9.956, 23.461], [2.211, 7.186, 21.706], [5.656, 1.124, 17.566], [9.267, 6.234, 19.063], [2.21, 1.937, 21.702], [6.393, 0.25, 13.549], [9.208, 3.41, 23.099], [3.477, 7.384, 18.392], [3.886, 5.986, 19.92], [0.606, 2.707, 16.45], [6.257, 0.897, 15.492], [3.374, 3.589, 16.292], [2.208, 3.409, 23.095], [7.467, 9.956, 23.471], [2.601, 10.862, 17.387], [9.817, 8.118, 19.18], [3.963, 7.517, 23.518], [2.079, 2.446, 18.852], [6.996, 3.512, 18.747], [5.848, 10.474, 19.208], [1.599, 9.136, 16.456], [3.727, 2.097, 17.429], [0.46, 2.262, 23.519], [3.961, 6.074, 21.993], [9.212, 7.187, 21.707], [2.119, 10.746, 19.299], [8.704, 2.782, 19.348], [9.21, 1.94, 21.706], [2.292, 4.387, 19.382], [4.153, 1.059, 15.461], [3.966, 9.959, 23.47], [0.465, 7.514, 23.522], [2.076, 8.76, 18.65], [9.252, 9.952, 19.172], [5.719, 9.907, 21.513], [5.711, 1.936, 21.709], [7.261, 5.293, 14.362], [9.214, 8.66, 23.096], [7.46, 6.072, 21.996], [9.455, 4.275, 18.348], [2.49, 5.624, 17.833], [3.96, 0.823, 21.992], [7.451, 4.705, 23.473], [2.217, 9.908, 21.508], [3.09, 7.648, 16.394], [5.708, 3.411, 23.098], [4.017, 0.676, 19.839], [10.426, 9.95, 17.388], [5.698, 4.919, 19.319], [9.202, 4.659, 21.515], [7.465, 7.513, 23.524], [2.208, 4.658, 21.512], [3.117, 5.489, 15.852], [0.453, 4.705, 23.469], [3.956, 4.708, 23.47], [10.775, 0.694, 19.927], [5.385, 6.236, 17.708], [6.63, 7.87, 17.362], [7.254, 8.336, 13.832], [8.989, 4.967, 13.301], [0.412, 8.082, 15.261], [1.483, 2.795, 14.018], [9.306, 9.421, 13.514], [1.962, 0.63, 12.266], [2.688, 1.259, 14.032], [8.33, 1.129, 15.288], [6.477, 9.154, 15.85], [1.328, 5.131, 15.211], [10.054, 1.062, 16.227], [9.036, 1.465, 17.981], [8.662, 0.85, 12.56], [7.946, 8.052, 10.035], [0.168, 4.492, 12.463], [0.61, 5.669, 19.882], [7.952, 4.348, 16.47], [9.571, 3.902, 14.876]]}, "run_times": ["melt and quench of 2 cells with the learned potential PET-MAD, 64 runs (164 atoms): 2,916 to 5,098 s each on 4 vCPUs (AMD EPYC, Intel Xeon).", "r²SCAN relaxation, 128 runs (164 atoms): 119 to 1,020 s each on 16 vCPUs (AMD EPYC, Intel Xeon).", "HSE06 single point, 2 runs (164 atoms): 821 to 843 s each on 16 vCPUs (Intel Xeon)."]}